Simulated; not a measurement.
{"formula": "CuFeSe2", "space_group": "P-42m", "property": "the gap in a hybrid made for molecules, with unscreened exchange at long range", "method": {"name": "a long-range corrected hybrid, starting from the crystal as relaxed in r²SCAN", "program": "dft", "settings": {"hybrid": "LC-wPBE"}, "run_in": "LC-ωPBE", "as_run": ["The DFT code calculated the crystal as relaxed in r²SCAN, with no atom moved and in its magnetic order, in LC-ωPBE, which has no exact exchange at short range and 100% at long range, on PBE."], "in_general": "CAM-B3LYP (Yanai et al., 2004) and LC-ωPBE (Vydrov and Scuseria, 2006) lack a crystal's screening. Spin–orbit coupling and zero-point motion are left out. Allowing for those, in our tests CAM-B3LYP's gaps were 1 to 3 eV too wide in semiconductors and main-group oxides, and LC-ωPBE's 4 to 5, reaching 5 and 7 with partly filled d shells. CAM-B3LYP was within about 1 eV in alkali halides and alkaline-earth fluorides. The DFT code gives the levels and the moments. Our own scripts find the band edges, taking levels between the k-mesh's points from a like hybrid of shorter range.", "caveats": ["X-rays barely tell Cu from Fe. Here Fe is on two sites in equal numbers, as Mössbauer spectra show. The structure was published in P-42c, but lies within 0.1 Å of one in P-42m with half the cell."]}, "notes": ["The DFT code calculated the crystal as relaxed in r²SCAN, with no atom moved and in its magnetic order, in LC-ωPBE, which has no exact exchange at short range and 100% at long range, on PBE."], "values": {"band_gap_by_LC-ωPBE_in_eV": 5.74}, "structure": {"cell": {"a": 5.54, "c": 5.595}, "sites": [["Cu", "2e", 0.5, 0, 0], ["Fe", "1a", 0, 0, 0], ["Fe", "1c", 0, 0, 0.5], ["Se", "4n", 0.2474, 0.2474, 0.2536]], "relaxed_in": "r²SCAN", "starting_structure": "a guess, made by exchanging Cu and Fe in an entry of the Crystallography Open Database"}, "notes_on_the_results": {"notes": ["Band gap (LC-ωPBE): 5.74 eV, indirect. The least direct gap is 5.87 eV. That is in the zone of the magnetic cell, which is twice as large as the crystal's primitive cell and folds its bands. r²SCAN's own gap is 0.58 eV, and its least direct gap is 0.86 eV.", "Moments in LC-ωPBE: Fe2 3.64 (3.29 before), Fe1 3.51 (3.18 before) μB, with a net moment of 0.00 μB per formula unit."]}, "run_times": {"this_calculation": ["LC-ωPBE single point (16 atoms, 24 k-points, spin-polarised): 6.8 min on 16 vCPUs (AMD EPYC).", "The DFT code, double-range-separated hybrid single point with band energies (16 atoms, 24 k-points, bands at 8 k-points, spin-polarised): 6.5 min on 16 vCPUs (AMD EPYC).", "Together these used 3.5 vCPU-hours."]}}